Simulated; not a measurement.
{"formula": "ZrTi2Pt4Sb4", "space_group": "I-42m", "property": "effective masses", "method": {"name": "r²SCAN without spin–orbit coupling or phonons, as the bare bands' conductivity masses, averaged over each edge's carriers at 300 K", "program": "The DFT code and BoltzTraP2 26.3.1", "known_error": "In our tests against HSE06 with spin–orbit coupling, r²SCAN's mean masses were 8% off for the electrons of 12 semiconductors and 13% off for the holes of nine, which were mostly too light."}, "notes": ["A carrier's mass is the harmonic mean over directions.", "The distance to the next band is the least at one k-point, among the states within 0.1 eV of the edge.", "Spin–orbit coupling on its heavy atoms can change the masses markedly.", "Coordinates of k are in the reciprocal axes of the conventional cell.", "The remaining notes are on the crystal's structure and ground state.", "With spin–orbit coupling a gap in r²SCAN is usually too narrow, so it needn't be nearer the real one than the gap without."], "caution": "The crystal's structure or ground state is in some doubt; see the notes after the results.", "structure": {"cell": {"a": 6.278, "c": 12.281}, "sites": [["Zr", "2a", 0, 0, 0], ["Ti", "4d", 0, 0.5, 0.25], ["Pt", "8i", 0.2372, 0.2372, 0.1345], ["Sb", "4c", 0, 0.5, 0], ["Sb", "4e", 0, 0, 0.266]], "relaxed_in": "r²SCAN", "starting_structure": "a calculated one from the Open Quantum Materials Database"}, "values": {"electron_mass_mₑ": 0.98, "electron_masses_by_direction_mₑ": {"in the ab plane": 1.7, "along c": 0.53}, "electron_density_of_states_mass_mₑ": 1.0, "effective_density_of_conduction_states_at_300_K_per_cm3": 2.6e+19, "conduction_bottom_at": "zone-boundary point k = (0, 0, 1)", "distance_to_the_next_conduction_band_eV": 0.19, "hole_mass_mₑ": 1.1, "hole_masses_by_direction_mₑ": {"in the ab plane": 0.97, "along c": 1.4}, "hole_density_of_states_mass_mₑ": 3.2, "effective_density_of_valence_states_at_300_K_per_cm3": 1.4e+20, "valence_top_at": "Γ", "distance_to_the_next_valence_band_eV": 0.0}, "ground_state": {"method": "r²SCAN", "program": "dft", "energy_above_hull_meV_per_atom": 11, "magnetic_order": "none"}, "notes_on_the_results": {"notes": ["The remaining notes are on the crystal's structure and ground state.", "Without spin–orbit coupling, a narrow gap in r²SCAN of a compound of Sb, Te, Hg or Tl can be too wide as well as too narrow."]}, "run_times": {"this_property": ["r²SCAN single point with band energies (11 atoms, 36 k-points, bands at 30 k-points): 21 s on 4 vCPUs (AMD EPYC).", "r²SCAN single point with band energies, 5 runs (11 atoms, 36 k-points): from 24 s (bands at 190 k-points) to 34 s (bands at 320 k-points) on 16 vCPUs (AMD EPYC), summing to 2.4 min.", "BoltzTraP2, band interpolation and Boltzmann transport (11 atoms, 9 bands, 687 irreducible k-points): 18 s on 4 vCPUs (Intel Xeon).", "Together these used 41 vCPU-minutes."]}}